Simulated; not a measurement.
{"material": "I4/mmm In(101) on Cmcm YBO₃(100)", "family": "metals on semiconductors and insulators", "design": {"substrate": "YBO3", "film": "In", "fit": 1}, "method": "One abrupt interface between two stoichiometric slabs in vacuum, at 0 K, with the film strained to the substrate. Indices are on the axes of each space group's standard setting. Each crystal was relaxed beforehand in r²SCAN+rVV10 in VASP. The learned potential PET-MAD ranked its faces and endings, and with D3 chose the arrangement, and but for magnetic metals and some other magnets set the film's thinning and inner displacements and each slab's far face, which DFT holds as they are. r²SCAN+rVV10 in our DFT code (PAW, 480 eV, dipole correction) relaxed up to 6 Å on each side of the interface, and the same atoms of each slab alone, for up to three pairs of endings. The values are those of the pair with the highest work of separation less the cost of its two cuts, which is the potential's less what the bare slabs gain in DFT. Band edges are those of the unstrained bulk crystals in HSE06, plus any spin–orbit shift from r²SCAN in VASP, lined up by the atoms' potentials in each slab's middle, and followed to the interface along any field there.", "check_against_measurements": {"summary": "The barriers were compared with published measurements on 249 pairs, whatever face was measured and with a pair's two barriers related by its measured gap, and were 0.45 eV off for electrons and 0.53 for holes (root mean square), with the largest misses on wide gaps. Their differences between two substrates under one metal beat predicting none, though for electrons only narrowly without the gaps of over 5 eV, but those between two metals on one substrate didn't: they were 0.44 eV off against 0.38, though 70% of those measured at 0.2 eV or more had the right sign. The works were compared with those of 62 pairs, mostly from liquid drops on ceramics or glass and then raised by 28% (the median by which the solid metals' calculated surface energies exceed their liquids' measured surface tensions), and were 0.76 J/m² too high on average, most of all on nitrides, SiC and diamond, and their differences were worse than predicting none (1.04 against 0.54 J/m²). The dipole is unchecked. Where two metals' barriers were calculated to differ by 0.65 eV or more, the measured difference was typically a third of that, so a ranking of metals is the calculation's, and may not hold in real contacts. The 25 electron barriers that were calculated at 0.6 eV or less, with 1.5 eV or more for holes, were 0.5 eV too low on average. About a fifth of the library was added after this comparison: most of its magnets, ordered alloys and semimetals, every crystal of over 24 atoms, and those with Pr, Nd or a noble gas. Eleven electron barriers with those metals, seven of them Cr's, were then 0.77 eV off, or 0.43 without Cr on BN, which was 2.2 eV too low. Three more were stopped unfinished.", "properties": {"electron barrier": {"bar": "missed, with an error in a change of substrate of 0.63 eV, against a bar of 0.40 and 1.31 for predicting no change", "least_change_taken_as_resolved": "0.65 eV"}, "hole barrier": {"bar": "missed, with an error in a change of substrate of 0.80 eV, against a bar of 0.40 and 1.71 for predicting no change", "least_change_taken_as_resolved": "0.8 eV"}}, "failed": {"a barrier's change between two metals on one substrate": "an error of 0.44 eV, against a bar of 0.40 and 0.38 for predicting no change", "work of separation": "an error in a change of 1.04 J/m², against a bar of 0.45 and 0.54 for predicting no change"}}, "warnings": ["Only those faces of YBO₃ that have small cells were tried, so it may have one of lower energy.", "Nothing tests how far the two crystals would react in time, or whether this interface could be grown. Other faces, endings or oxygen contents can give very different values."], "caution": "Some of these results are doubtful; see the notes after them.", "substrate": {"formula": "YBO3", "space_group": "Cmcm", "face": "(100)", "cells_in_the_ending": 1, "outer_planes_before_relaxing": "Y₂O₄, B₂O₂ at 0.7 Å, Y₂B₂O₆ at 2.0 Å", "on_the_relaxed_bare_face": "each element's outermost atom lies at a depth of 0.0 Å for O, 0.3 Å for Y and 0.6 Å for B", "hse06_gap_eV": 7.12, "r2scan_rvv10_gap_without_spin_orbit_coupling_eV": 5.88, "spin_orbit_coupling_included": true, "bare_ionisation_energy_eV": 7.07, "bare_electron_affinity_eV": -0.05}, "film": {"formula": "In", "space_group": "I4/mmm", "face": "(101)", "cells_in_the_ending": 1, "outer_planes_before_relaxing": "In, In at 2.7 Å", "note": "The lattice lengths are the unstrained crystal's, and the bare levels the strained film's.", "bare_work_function_eV": 3.95}, "fit": "12 cells of In(101) on 2 of YBO₃(100), with [010] along [010], in 114.9 Å² and 300 atoms; the film is strained by +2.0% and −1.4% in the plane and −0.2% along its normal", "values": {"electron_barrier_eV": 2.86, "hole_barrier_eV": 4.25, "work_of_separation_J_per_m2": 0.83, "shortest_distance_across_A": 2.37, "interface_dipole_eV": 1.13}, "standard_errors": {}, "definitions": {"electron_barrier_eV": "The substrate's conduction edge less the Fermi level.", "hole_barrier_eV": "The Fermi level less the substrate's valence edge.", "work_of_separation_J_per_m2": "The energy to part the interface into two relaxed slabs, with the film still strained.", "shortest_distance_across_A": "The shortest distance between an atom of the substrate and one of the film.", "interface_dipole_eV": "How far joining raises the film's levels against the substrate's, from where a common vacuum level puts them."}, "search": ["the learned potential PET-MAD, with D3's dispersion, relaxed 32 placings, and has a work of separation of 0.91 J/m² for this one", "YBO₃ ends, before relaxing and in one cell of its face, in Y₂O₄, B₂O₂ at 0.7 Å, Y₂B₂O₆ at 2.0 Å"], "other_endings": [], "bonding": "shortest distance across 2.37 Å (In–O, the film's atom first); contacts within 1.17 times their covalent radii and 0.7 Å of both atoms' shortest: In–O 5.2 per nm² at 2.37–2.41 Å, In–Y 5.2 per nm² at 3.26–3.40 Å", "structure": {"cell_A": [[6.519, 0.0, 0.0], [0.0, 17.632, 0.0], [0.0, 0.0, 48.0]], "symbols": "O O O O Y Y B B O O Y Y B B O O O O O O O O B B Y Y O O O O O O O O Y Y B B O O Y Y B B O O O O O O O O B B Y Y O O O O O O O O Y Y B B O O Y Y B B O O O O O O O O B B Y Y O O O O O O O O Y Y B B O O Y Y B B O O O O O O O O B B Y Y O O O O O O O O Y Y B B O O Y Y B B O O O O O O O O B B Y Y O O O O O O O O Y Y B B O O Y Y B B O O O O O O O O B B Y Y O O O O O O O O Y Y B B O O Y Y B B O O O O O O O O B B Y Y O O O O O O O O Y Y B B O O Y Y B B O O O O O O O O B B Y Y O O O O In In In In In In In In In In In In In In In In In In In In In In In In In In In In In In In In In In In In In In In In In In In In In In In In In In In In In In In In In In In In", "substrate_atoms": 240, "positions_from_the_learned_potential_A": [[4.48, 5.33, 6.9], [4.48, 7.89, 6.9], [2.04, 3.49, 6.9], [2.04, 0.92, 6.9], [6.52, 0.0, 7.23], [0.0, 4.41, 7.23], [1.79, 2.2, 7.47], [4.73, 6.61, 7.47], [0.22, 2.2, 7.64], [6.3, 6.61, 7.64], [3.26, 0.0, 8.7], [3.26, 4.41, 8.7], [0.53, 6.61, 8.94], [5.99, 2.2, 8.94], [4.06, 6.61, 8.84], [2.46, 2.2, 8.85], [1.22, 7.89, 8.94], [5.3, 0.93, 8.93], [5.3, 3.49, 8.94], [1.22, 5.34, 8.94], [6.16, 6.61, 10.12], [0.36, 2.2, 10.11], [4.64, 6.61, 10.24], [1.88, 2.2, 10.24], [6.52, 17.63, 10.86], [0.0, 4.41, 10.86], [2.23, 3.45, 10.86], [2.22, 0.96, 10.86], [4.29, 5.37, 10.86], [4.29, 7.85, 10.86], [1.03, 5.36, 12.56], [1.03, 7.86, 12.56], [5.49, 3.45, 12.56], [5.49, 0.95, 12.56], [3.26, 0.0, 12.62], [3.26, 4.41, 12.62], [5.13, 2.2, 13.18], [1.39, 6.61, 13.18], [3.63, 2.2, 13.32], [2.89, 6.61, 13.32], [0.0, 0.0, 14.55], [0.0, 4.41, 14.55], [3.76, 6.61, 14.55], [2.76, 2.2, 14.55], [0.77, 6.61, 14.55], [5.75, 2.2, 14.55], [4.47, 7.88, 14.55], [2.05, 0.94, 14.55], [2.05, 3.47, 14.55], [4.47, 5.34, 14.55], [2.89, 6.61, 15.78], [3.63, 2.2, 15.78], [1.39, 6.61, 15.91], [5.13, 2.2, 15.91], [3.26, 0.0, 16.47], [3.26, 4.41, 16.47], [5.49, 3.45, 16.53], [5.49, 0.95, 16.53], [1.03, 5.36, 16.53], [1.03, 7.86, 16.53], [4.29, 5.36, 18.22], [4.29, 7.86, 18.22], [2.23, 3.45, 18.22], [2.23, 0.95, 18.22], [0.0, 0.0, 18.27], [0.0, 4.41, 18.27], [1.87, 2.2, 18.83], [4.65, 6.61, 18.83], [0.37, 2.2, 18.97], [6.15, 6.61, 18.97], [3.26, 0.0, 20.2], [3.26, 4.41, 20.2], [0.5, 6.61, 20.2], [6.02, 2.2, 20.2], [4.03, 6.61, 20.2], [2.49, 2.2, 20.2], [1.21, 7.88, 20.2], [5.31, 0.94, 20.2], [5.31, 3.47, 20.2], [1.21, 5.34, 20.2], [6.15, 6.61, 21.43], [0.37, 2.2, 21.43], [4.65, 6.61, 21.57], [1.87, 2.2, 21.57], [0.0, 0.0, 22.13], [0.0, 4.41, 22.13], [2.23, 3.45, 22.18], [2.23, 0.95, 22.18], [4.29, 5.36, 22.18], [4.29, 7.86, 22.18], [1.03, 5.37, 23.91], [1.03, 7.87, 23.91], [5.48, 3.45, 23.9], [5.49, 0.95, 23.92], [3.26, 0.0, 23.89], [3.26, 4.41, 23.89], [5.12, 2.2, 24.51], [1.39, 6.62, 24.51], [3.61, 2.2, 24.64], [2.9, 6.62, 24.64], [0.01, 0.0, 25.94], [6.51, 4.41, 25.86], [3.76, 6.61, 25.85], [2.76, 2.2, 25.85], [0.77, 6.62, 25.89], [5.74, 2.2, 25.9], [4.46, 7.89, 25.91], [2.07, 0.92, 25.89], [2.06, 3.47, 25.88], [4.45, 5.33, 25.86], [2.92, 6.59, 27.09], [3.58, 2.2, 27.11], [1.4, 6.59, 27.25], [5.1, 2.22, 27.25], [3.28, 17.61, 27.67], [3.24, 4.41, 27.66], [5.4, 3.52, 27.82], [5.43, 0.98, 27.88], [1.08, 5.3, 27.81], [1.11, 7.84, 27.89], [4.48, 14.14, 6.9], [4.48, 16.71, 6.9], [2.04, 12.3, 6.9], [2.04, 9.74, 6.9], [6.52, 8.82, 7.23], [0.0, 13.23, 7.23], [1.79, 11.02, 7.47], [4.73, 15.43, 7.47], [0.22, 11.02, 7.64], [6.3, 15.43, 7.64], [3.26, 8.82, 8.7], [3.26, 13.22, 8.7], [0.53, 15.43, 8.94], [5.99, 11.02, 8.94], [4.06, 15.43, 8.84], [2.46, 11.02, 8.85], [1.22, 16.71, 8.94], [5.3, 9.74, 8.93], [5.3, 12.3, 8.94], [1.22, 14.15, 8.94], [6.16, 15.43, 10.12], [0.36, 11.02, 10.11], [4.64, 15.43, 10.24], [1.88, 11.02, 10.24], [6.52, 8.82, 10.86], [0.0, 13.22, 10.86], [2.23, 12.26, 10.86], [2.22, 9.78, 10.86], [4.29, 14.18, 10.86], [4.29, 16.67, 10.86], [1.03, 14.18, 12.56], [1.03, 16.68, 12.56], [5.49, 12.27, 12.56], [5.49, 9.77, 12.56], [3.26, 8.82, 12.62], [3.26, 13.22, 12.62], [5.13, 11.02, 13.18], [1.39, 15.43, 13.18], [3.63, 11.02, 13.32], [2.89, 15.43, 13.32], [0.0, 8.82, 14.55], [0.0, 13.22, 14.55], [3.76, 15.43, 14.55], [2.76, 11.02, 14.55], [0.77, 15.43, 14.55], [5.75, 11.02, 14.55], [4.47, 16.7, 14.55], [2.05, 9.75, 14.55], [2.05, 12.29, 14.55], [4.47, 14.16, 14.55], [2.89, 15.43, 15.78], [3.63, 11.02, 15.78], [1.39, 15.43, 15.91], [5.13, 11.02, 15.91], [3.26, 8.82, 16.47], [3.26, 13.22, 16.47], [5.49, 12.27, 16.53], [5.49, 9.77, 16.53], [1.03, 14.18, 16.53], [1.03, 16.68, 16.53], [4.29, 14.18, 18.22], [4.29, 16.68, 18.22], [2.23, 12.27, 18.22], [2.23, 9.77, 18.22], [0.0, 8.82, 18.27], [0.0, 13.22, 18.27], [1.87, 11.02, 18.83], [4.65, 15.43, 18.83], [0.37, 11.02, 18.97], [6.15, 15.43, 18.97], [3.26, 8.82, 20.2], [3.26, 13.22, 20.2], [0.5, 15.43, 20.2], [6.02, 11.02, 20.2], [4.03, 15.43, 20.2], [2.49, 11.02, 20.2], [1.21, 16.7, 20.2], [5.31, 9.75, 20.2], [5.31, 12.29, 20.2], [1.21, 14.16, 20.2], [6.15, 15.43, 21.43], [0.37, 11.02, 21.43], [4.65, 15.43, 21.57], [1.87, 11.02, 21.57], [0.0, 8.82, 22.13], [0.0, 13.22, 22.13], [2.23, 12.27, 22.18], [2.23, 9.77, 22.18], [4.29, 14.18, 22.18], [4.29, 16.68, 22.18], [1.03, 14.18, 23.91], [1.03, 16.69, 23.91], [5.48, 12.26, 23.9], [5.48, 9.76, 23.92], [3.26, 8.82, 23.89], [3.26, 13.22, 23.89], [5.12, 11.01, 24.52], [1.39, 15.44, 24.51], [3.61, 11.01, 24.65], [2.91, 15.43, 24.63], [0.01, 8.82, 25.94], [0.0, 13.22, 25.85], [3.76, 15.43, 25.84], [2.76, 11.02, 25.86], [0.77, 15.44, 25.89], [5.74, 11.02, 25.9], [4.46, 16.7, 25.89], [2.07, 9.74, 25.9], [2.07, 12.29, 25.88], [4.46, 14.15, 25.86], [2.93, 15.41, 27.08], [3.59, 11.02, 27.12], [1.41, 15.41, 27.24], [5.1, 11.05, 27.25], [3.27, 8.8, 27.67], [3.26, 13.24, 27.66], [5.41, 12.34, 27.82], [5.44, 9.81, 27.89], [1.1, 14.11, 27.81], [1.12, 16.65, 27.89], [2.1, 14.75, 41.1], [0.47, 13.73, 38.4], [0.47, 15.67, 35.77], [1.73, 14.8, 33.15], [2.84, 13.19, 30.9], [2.1, 8.88, 41.1], [0.47, 7.86, 38.4], [0.47, 9.79, 35.77], [2.11, 8.66, 33.24], [4.47, 6.93, 30.24], [0.47, 11.82, 41.1], [5.36, 10.8, 38.4], [5.36, 12.73, 35.77], [0.75, 11.7, 33.02], [2.69, 10.16, 30.66], [5.36, 14.75, 41.1], [3.73, 13.73, 38.4], [3.73, 15.67, 35.77], [5.08, 14.55, 33.07], [6.46, 13.27, 29.66], [2.1, 3.0, 41.1], [0.47, 1.98, 38.4], [0.47, 3.91, 35.77], [2.04, 2.74, 33.27], [2.56, 1.56, 30.51], [0.47, 5.94, 41.1], [5.36, 4.92, 38.4], [5.36, 6.85, 35.77], [0.76, 5.72, 33.07], [2.68, 4.55, 30.88], [5.36, 8.88, 41.1], [3.73, 7.86, 38.4], [3.73, 9.79, 35.77], [5.43, 8.7, 33.0], [1.07, 7.53, 30.23], [3.73, 11.82, 41.1], [2.1, 10.8, 38.4], [2.1, 12.73, 35.77], [4.13, 11.54, 33.16], [5.86, 10.16, 30.15], [0.47, 0.06, 41.1], [5.36, 16.67, 38.4], [5.36, 0.98, 35.77], [0.41, 0.02, 33.16], [1.18, 16.38, 30.24], [5.36, 3.0, 41.1], [3.73, 1.98, 38.4], [3.73, 3.91, 35.77], [5.32, 2.92, 32.86], [5.7, 1.18, 30.17], [3.73, 5.94, 41.1], [2.1, 4.92, 38.4], [2.1, 6.85, 35.77], [4.15, 5.88, 33.16], [6.36, 4.44, 29.67], [3.73, 0.06, 41.1], [2.1, 16.67, 38.4], [2.1, 0.98, 35.77], [3.76, 17.48, 33.02], [4.56, 15.69, 30.27]], "relaxed_positions_A": [[4.48, 5.33, 6.9], [4.48, 7.89, 6.9], [2.04, 3.49, 6.9], [2.04, 0.92, 6.9], [6.52, 0.0, 7.23], [0.0, 4.41, 7.23], [1.79, 2.2, 7.47], [4.73, 6.61, 7.47], [0.22, 2.2, 7.64], [6.3, 6.61, 7.64], [3.26, 0.0, 8.7], [3.26, 4.41, 8.7], [0.53, 6.61, 8.94], [5.99, 2.2, 8.94], [4.06, 6.61, 8.84], [2.46, 2.2, 8.85], [1.22, 7.89, 8.94], [5.3, 0.93, 8.93], [5.3, 3.49, 8.94], [1.22, 5.34, 8.94], [6.16, 6.61, 10.12], [0.36, 2.2, 10.11], [4.64, 6.61, 10.24], [1.88, 2.2, 10.24], [6.52, 17.63, 10.86], [0.0, 4.41, 10.86], [2.23, 3.45, 10.86], [2.22, 0.96, 10.86], [4.29, 5.37, 10.86], [4.29, 7.85, 10.86], [1.03, 5.36, 12.56], [1.03, 7.86, 12.56], [5.49, 3.45, 12.56], [5.49, 0.95, 12.56], [3.26, 0.0, 12.62], [3.26, 4.41, 12.62], [5.13, 2.2, 13.18], [1.39, 6.61, 13.18], [3.63, 2.2, 13.32], [2.89, 6.61, 13.32], [0.0, 0.0, 14.55], [0.0, 4.41, 14.55], [3.76, 6.61, 14.55], [2.76, 2.2, 14.55], [0.77, 6.61, 14.55], [5.75, 2.2, 14.55], [4.47, 7.88, 14.55], [2.05, 0.94, 14.55], [2.05, 3.47, 14.55], [4.47, 5.34, 14.55], [2.89, 6.61, 15.78], [3.63, 2.2, 15.78], [1.39, 6.61, 15.91], [5.13, 2.2, 15.91], [3.26, 0.0, 16.47], [3.26, 4.41, 16.47], [5.49, 3.45, 16.53], [5.49, 0.95, 16.53], [1.03, 5.36, 16.53], [1.03, 7.86, 16.53], [4.29, 5.36, 18.22], [4.29, 7.86, 18.22], [2.23, 3.45, 18.22], [2.23, 0.95, 18.22], [0.0, 0.0, 18.27], [0.0, 4.41, 18.27], [1.87, 2.2, 18.83], [4.65, 6.61, 18.83], [0.37, 2.2, 18.97], [6.15, 6.61, 18.97], [3.26, 0.0, 20.2], [3.26, 4.41, 20.2], [0.5, 6.61, 20.2], [6.02, 2.2, 20.2], [4.03, 6.61, 20.2], [2.49, 2.2, 20.2], [1.21, 7.88, 20.2], [5.31, 0.94, 20.2], [5.31, 3.47, 20.2], [1.21, 5.34, 20.2], [6.15, 6.61, 21.43], [0.37, 2.2, 21.43], [4.65, 6.61, 21.57], [1.87, 2.2, 21.57], [0.0, 0.0, 22.13], [0.0, 4.41, 22.13], [2.23, 3.45, 22.18], [2.23, 0.95, 22.18], [4.29, 5.36, 22.18], [4.29, 7.86, 22.18], [1.04, 5.37, 23.87], [1.04, 7.87, 23.86], [5.48, 3.45, 23.87], [5.49, 0.95, 23.88], [3.26, 0.0, 23.91], [3.26, 4.41, 23.91], [5.13, 2.2, 24.49], [1.38, 6.62, 24.48], [3.61, 2.2, 24.62], [2.9, 6.62, 24.61], [0.01, 0.0, 25.97], [6.52, 4.42, 25.92], [3.76, 6.61, 25.83], [2.75, 2.19, 25.84], [0.77, 6.63, 25.85], [5.74, 2.21, 25.86], [4.47, 7.89, 25.87], [2.06, 0.92, 25.86], [2.05, 3.46, 25.84], [4.46, 5.34, 25.83], [2.93, 6.6, 27.06], [3.58, 2.2, 27.08], [1.41, 6.59, 27.22], [5.09, 2.23, 27.22], [3.28, 17.61, 27.7], [3.22, 4.41, 27.65], [5.39, 3.51, 27.79], [5.44, 0.98, 27.85], [1.1, 5.31, 27.78], [1.11, 7.84, 27.86], [4.48, 14.14, 6.9], [4.48, 16.71, 6.9], [2.04, 12.3, 6.9], [2.04, 9.74, 6.9], [6.52, 8.82, 7.23], [0.0, 13.23, 7.23], [1.79, 11.02, 7.47], [4.73, 15.43, 7.47], [0.22, 11.02, 7.64], [6.3, 15.43, 7.64], [3.26, 8.82, 8.7], [3.26, 13.22, 8.7], [0.53, 15.43, 8.94], [5.99, 11.02, 8.94], [4.06, 15.43, 8.84], [2.46, 11.02, 8.85], [1.22, 16.71, 8.94], [5.3, 9.74, 8.93], [5.3, 12.3, 8.94], [1.22, 14.15, 8.94], [6.16, 15.43, 10.12], [0.36, 11.02, 10.11], [4.64, 15.43, 10.24], [1.88, 11.02, 10.24], [6.52, 8.82, 10.86], [0.0, 13.22, 10.86], [2.23, 12.26, 10.86], [2.22, 9.78, 10.86], [4.29, 14.18, 10.86], [4.29, 16.67, 10.86], [1.03, 14.18, 12.56], [1.03, 16.68, 12.56], [5.49, 12.27, 12.56], [5.49, 9.77, 12.56], [3.26, 8.82, 12.62], [3.26, 13.22, 12.62], [5.13, 11.02, 13.18], [1.39, 15.43, 13.18], [3.63, 11.02, 13.32], [2.89, 15.43, 13.32], [0.0, 8.82, 14.55], [0.0, 13.22, 14.55], [3.76, 15.43, 14.55], [2.76, 11.02, 14.55], [0.77, 15.43, 14.55], [5.75, 11.02, 14.55], [4.47, 16.7, 14.55], [2.05, 9.75, 14.55], [2.05, 12.29, 14.55], [4.47, 14.16, 14.55], [2.89, 15.43, 15.78], [3.63, 11.02, 15.78], [1.39, 15.43, 15.91], [5.13, 11.02, 15.91], [3.26, 8.82, 16.47], [3.26, 13.22, 16.47], [5.49, 12.27, 16.53], [5.49, 9.77, 16.53], [1.03, 14.18, 16.53], [1.03, 16.68, 16.53], [4.29, 14.18, 18.22], [4.29, 16.68, 18.22], [2.23, 12.27, 18.22], [2.23, 9.77, 18.22], [0.0, 8.82, 18.27], [0.0, 13.22, 18.27], [1.87, 11.02, 18.83], [4.65, 15.43, 18.83], [0.37, 11.02, 18.97], [6.15, 15.43, 18.97], [3.26, 8.82, 20.2], [3.26, 13.22, 20.2], [0.5, 15.43, 20.2], [6.02, 11.02, 20.2], [4.03, 15.43, 20.2], [2.49, 11.02, 20.2], [1.21, 16.7, 20.2], [5.31, 9.75, 20.2], [5.31, 12.29, 20.2], [1.21, 14.16, 20.2], [6.15, 15.43, 21.43], [0.37, 11.02, 21.43], [4.65, 15.43, 21.57], [1.87, 11.02, 21.57], [0.0, 8.82, 22.13], [0.0, 13.22, 22.13], [2.23, 12.27, 22.18], [2.23, 9.77, 22.18], [4.29, 14.18, 22.18], [4.29, 16.68, 22.18], [1.04, 14.18, 23.87], [1.04, 16.68, 23.86], [5.48, 12.26, 23.87], [5.49, 9.76, 23.88], [3.26, 8.82, 23.91], [3.26, 13.22, 23.91], [5.13, 11.01, 24.49], [1.39, 15.44, 24.48], [3.62, 11.01, 24.63], [2.9, 15.43, 24.61], [0.0, 8.82, 25.98], [0.0, 13.23, 25.91], [3.77, 15.43, 25.82], [2.76, 11.01, 25.84], [0.78, 15.44, 25.85], [5.74, 11.02, 25.87], [4.47, 16.7, 25.86], [2.06, 9.74, 25.87], [2.06, 12.28, 25.85], [4.46, 14.16, 25.83], [2.93, 15.42, 27.05], [3.58, 11.02, 27.09], [1.42, 15.4, 27.21], [5.1, 11.04, 27.23], [3.27, 8.8, 27.7], [3.25, 13.23, 27.65], [5.4, 12.33, 27.8], [5.44, 9.8, 27.86], [1.11, 14.12, 27.78], [1.11, 16.65, 27.85], [2.07, 14.28, 41.13], [0.44, 13.26, 38.42], [0.44, 15.2, 35.8], [1.72, 14.72, 33.15], [2.89, 13.22, 30.89], [2.07, 8.41, 41.13], [0.44, 7.39, 38.42], [0.44, 9.32, 35.8], [2.1, 8.49, 33.21], [4.41, 6.99, 30.32], [0.44, 11.34, 41.13], [5.33, 10.32, 38.42], [5.33, 12.26, 35.8], [0.72, 11.62, 33.04], [2.6, 10.18, 30.67], [5.33, 14.28, 41.13], [3.7, 13.26, 38.42], [3.7, 15.2, 35.8], [5.06, 14.48, 33.04], [6.36, 13.19, 29.83], [2.07, 2.53, 41.13], [0.44, 1.51, 38.42], [0.44, 3.44, 35.8], [1.96, 2.63, 33.26], [2.65, 1.44, 30.59], [0.44, 5.47, 41.13], [5.33, 4.45, 38.42], [5.33, 6.38, 35.8], [0.63, 5.63, 33.08], [2.58, 4.5, 30.86], [5.33, 8.41, 41.13], [3.7, 7.39, 38.42], [3.7, 9.32, 35.8], [5.39, 8.62, 33.04], [1.03, 7.42, 30.23], [3.7, 11.34, 41.13], [2.07, 10.32, 38.42], [2.07, 12.26, 35.8], [4.06, 11.46, 33.16], [5.83, 10.1, 30.2], [0.44, -0.41, 41.13], [5.33, 16.2, 38.42], [5.33, 0.5, 35.8], [0.35, -0.1, 33.11], [1.1, 16.23, 30.23], [5.33, 2.53, 41.13], [3.7, 1.51, 38.42], [3.7, 3.44, 35.8], [5.21, 2.82, 33.05], [5.84, 1.22, 30.18], [3.7, 5.47, 41.13], [2.07, 4.45, 38.42], [2.07, 6.38, 35.8], [4.02, 5.8, 33.14], [6.14, 4.33, 29.89], [3.7, -0.41, 41.13], [2.07, 16.2, 38.42], [2.07, 0.5, 35.8], [3.68, 17.38, 33.06], [4.47, 15.83, 30.33]], "largest_force_eV_per_A": 0.092}, "notes_on_the_results": {"known_limit": "Against measurements of liquid metals on crystals with a gap, this method's works of separation did worse than predicting no change. They are those of ideal, clean faces, and can be many times the measured ones, above all on diamond, SiC and nitrides. Our DFT code often warns that a k-mesh, which is shifted off Γ, lacks the crystal's symmetry. For 107 bulk crystals with that warning, the HSE06 gaps were within 0.1 eV of VASP's. Its effect on the slabs is untested. ", "warnings": ["The calculated cell of In differs in shape from its measured one by over 5%, so the fit and the strains may not be the real crystal's."]}, "run_times": ["structure search with the learned potential PET-MAD and D3 (300 atoms): 937 s on 16 vCPUs (AMD EPYC).", "r²SCAN+rVV10 potentials and edges of a bulk crystal in our DFT code (30 atoms): 10 s on 16 vCPUs (Intel Xeon).", "HSE06 band edges of a bulk crystal in our DFT code (30 atoms): 8 s on 60 vCPUs (AMD EPYC).", "r²SCAN+rVV10 relaxation of a slab in our DFT code (300 atoms): 2,307 s on 60 vCPUs (AMD EPYC).", "r²SCAN+rVV10 single point of a slab in our DFT code (300 atoms): 324 s on 60 vCPUs (AMD EPYC).", "r²SCAN+rVV10 relaxation of a slab in our DFT code, 2 runs (60 to 240 atoms): 118 to 324 s each on 16 vCPUs (AMD EPYC, Intel Xeon).", "r²SCAN+rVV10 single point of a slab in our DFT code, 2 runs (60 to 240 atoms): 50 to 285 s each on 16 vCPUs (AMD EPYC)."]}